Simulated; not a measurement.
{"formula": "BaNi(CO3)2", "space_group": "R-3", "property": "magnetic ordering temperature, exchange couplings and magnons", "method": {"name": "r²SCAN+U (U = 2.4 eV on Ni) fit to collinear orders' energies, with a classical Monte Carlo", "program": "The DFT code and UppASD 6.0.2", "known_error": "On oxides and fluorides with a U it was mostly too low, and came within a quarter of the measured ordering temperature for 7 of 9 in our first test but only 1 of 11 in a second, where it gave 0.1 to 2 times the measured one, and it was far too high for a ferromagnetic iodide."}, "notes": ["These values belong to the calculated collinear order, which may well not be the real one, and another order would have others.", "The couplings are from the energies of collinear orders, with the relaxed crystal held. 14 runs were made, in cells of up to 40 atoms. The k-meshes have 24 to 49 points.", "The model leaves out anisotropy, which can hold a collinear order against a small gain.", "The Curie–Weiss temperature is much rougher than an ordering temperature, and can have the wrong sign where couplings compete.", "A coupling's neighbours are the number of such pairs that an atom of its first site has, on average.", "With the same couplings, quantum spins S would have mean-field and Curie–Weiss temperatures (S + 1)/S times as large as these classical ones.", "With a U the couplings and magnons may still be too strong. Classical spins order too low, which can hide that in the temperature.", "The remaining notes are on the crystal's structure and ground state.", "In our tests on oxides of divalent Mn or Ni, the gap in r²SCAN with a U was mostly too narrow, by up to 1.8 eV.", "r²SCAN+U can choose the wrong magnetic order, or give one to a crystal that really has none."], "caution": "Some of these results are doubtful; see the notes after them.", "structure": {"cell": {"a": 4.982, "c": 17.132}, "sites": [["Ba", "3a", 0, 0, 0], ["Ni", "3b", 0, 0, 0.5], ["C", "6c", 0, 0, 0.2353], ["O", "18f", 0.0791, 0.2883, 0.238]], "relaxed_in": "r²SCAN+U (U = 2.4 eV on Ni)", "starting_structure": "a guess, made by putting other elements into a known structure and scaling its cell"}, "values": {"neel_temperature_K": null, "mean_field_temperature_K": null, "curie_weiss_temperature_K": -21, "model_keeps_the_order": false, "magnon_bandwidth_meV": null, "mean_spins_with_what_they_induce_μB": {"Ni": 2.0}, "chief_couplings": [{"pair": "Ni–Ni", "distance_Å": 4.98, "neighbours": 6, "spins": "67% opposed", "J_meV": -0.89}]}, "ground_state": {"method": "r²SCAN+U", "program": "dft", "energy_above_hull_meV_per_atom": 34, "magnetic_order": "antiferromagnetic"}, "notes_on_the_results": {"notes": ["They are fitted to E = −Σ J e·e over pairs of unit vectors, so a positive J favours parallel spins. There are 4 couplings, out to 8.6 Å, which take in those of longer bonds. Of the couplings, 3 are too small to tell from none, and taken as none. The fit misses the energies by 0.01 meV per spin, where those energies span 3.6 meV per spin.", "All of one atom's couplings add up to: Ni +1.77 meV. In such a sum each counts as positive where it favours this order. In the model, parallel spins lie 3.5 meV per spin above this order, with the structure held.", "Cooled in UppASD, the model ends in a spiral or canted state, 0.44 meV per spin below this order. That gain is 33.3% of the cooled state's energy. In that state the Ni–Ni pairs at 4.98 Å that are parallel in this order have a mean cosine of −0.50, and the Ni–Ni pairs at 4.98 Å that are opposed in this order have a mean cosine of −0.50.", "In a classical Monte Carlo (UppASD) the cooled state orders at 3.1 K, against 10 K in mean field. Since that state isn't the collinear order that was calculated, neither of its temperatures is given as a value. In one direction its order has next to no stiffness, since its layers or chains are hardly coupled or since couplings cancel, and a lone layer or chain of such spins never quite orders. So the Monte Carlo's figure is only an estimate: the temperature at which the order spreads across the finite sample that was simulated, or across one of its layers. Whether and where the real crystal orders would depend on its anisotropy and on quantum fluctuations, which are left out."]}, "run_times": {"this_property": ["r²SCAN+U single point, 12 runs (spin-polarised): from 9 s (20 atoms, 48 k-points) to 28 s (40 atoms, 24 k-points) on 16 vCPUs (AMD EPYC), summing to 3.3 min.", "r²SCAN+U single point, 2 runs (20 atoms, 49 k-points, spin-polarised): 16 to 17 s each on 4 vCPUs (AMD EPYC).", "UppASD, classical Heisenberg Monte Carlo temperature scan with the model's ground state (2 spins and 6 couplings per cell, supercells of some thousands of spins): 67 s on 16 vCPUs (AMD EPYC).", "Together these used 73 vCPU-minutes."]}}